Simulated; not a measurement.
{"formula": "HfAu4", "space_group": "Pnma", "property": "relaxed structure and formation energy", "method": {"name": "r²SCAN", "program": "our DFT code", "known_error": "On alloys and other crystals with few anions or none in our tests, it missed measured formation enthalpies by 0.05 eV per atom and volumes by 1.5% on average. Its competing phases and elements may have used one too. Put on one zero, their energies agreed within 0.13 meV per atom in nine of ten, but about one magnetic run in fifty ended in another state."}, "notes": ["A learned potential took the relaxation's first steps, and DFT finished it. No distortion of lower symmetry was looked for, except any that an order of spins or orbitals brings, so the crystal may be unstable against one.", "The values with spin–orbit coupling rest on a further run, with no atom moved. All the others leave it out. In our tests on six compounds, our DFT code and VASP differed by 0.01 eV per atom on average in the coupling's effect on the formation energy.", "The hull is built from a list of measured and predicted phases of these elements, in the same method. Most of those were relaxed by a learned potential and then loosely by DFT, which in a few left the potential's cell as it was.", "In our tests the cohesive energies of 22 transition metals missed by 0.4 eV per atom on average, and a compound carries its elements' errors in proportion.", "The states at the Fermi level are averaged over about 0.1 eV.", "A label such as Au1 counts that element's sites, in the structure's order.", "The formation energy is relative to hcp Hf and fcc Au."], "values": {"formation_energy_eV_per_atom": -0.433, "energy_above_hull_meV_per_atom": 0, "cohesive_energy_eV_per_atom": 4.44, "band_gap_eV": 0.0, "states_at_fermi_level_per_eV_per_atom": 0.31, "unenhanced_sommerfeld_coefficient_mJ_per_K2_per_mol_of_atoms": 0.74, "density_g_per_cm3": 17.99, "volume_Å3_per_atom": 17.84, "magnetic_order": "none", "formation_energy_with_spin_orbit_eV_per_atom": -0.455, "band_gap_with_spin_orbit_eV": 0.0, "states_at_fermi_level_with_spin_orbit_per_eV_per_atom": 0.29, "dimensions_of_bonding": 3, "is_polar": false, "nearest_neighbours_Å": {"Au–Au": 2.8, "Hf–Au": 2.86}, "neighbours": {"Hf": "12 Au at 2.86 to 2.99 Å [anticuboctahedron]", "Au1": "9 Au at 2.80 to 3.01 Å and 3 Hf (1 at 2.86 and 2 at 2.91 Å) [anticuboctahedron]", "Au2": "3 Hf (1 at 2.87, 1 at 2.93 and 1 at 2.94 Å) and 9 Au at 2.89 to 3.01 Å [anticuboctahedron]", "Au3": "8 Au at 2.83 to 2.98 Å and 4 Hf (1 at 2.87, 1 at 2.92 and 2 at 2.99 Å) [anticuboctahedron]", "Au4": "10 Au at 2.80 to 2.98 Å and 2 Hf at 2.94 Å [anticuboctahedron]"}, "lowest_mixture_of_other_formulas": [{"formula": "HfAu3", "space_group": "Pmmn", "share_of_atoms": 0.8, "formation_energy_eV_per_atom": -0.505, "structure_is_from": "the Materials Project"}, {"formula": "Au", "share_of_atoms": 0.2}], "energy_above_that_mixture_meV_per_atom": -29}, "structure": {"cell": {"a": 5.06, "b": 4.896, "c": 14.4}, "sites": [["Hf", "4c", 0.1554, 0.25, 0.0987], ["Au", "4c", 0.1573, 0.25, 0.9003], ["Au", "4c", 0.1563, 0.25, 0.2983], ["Au", "4c", 0.1604, 0.25, 0.4988], ["Au", "4c", 0.1757, 0.25, 0.6956]], "relaxed_in": "r²SCAN", "before_relaxation": {"source": "a calculated one from the Open Quantum Materials Database", "space_group": "Pnma", "cell": {"a": 5.055, "b": 4.884, "c": 14.43}, "sites": [["Hf", "4c", 0.1598, 0.25, 0.0987], ["Au", "4c", 0.1573, 0.25, 0.9002], ["Au", "4c", 0.1627, 0.25, 0.2986], ["Au", "4c", 0.1625, 0.25, 0.4989], ["Au", "4c", 0.1732, 0.25, 0.6958]]}}, "notes_on_the_results": {"notes": ["Another structure of this formula, one built by analogy with a form of TiAu₄, in space group I4/m, lies 11 meV per atom above the crystal.", "The relaxed crystal is itself among the listed phases, one built by analogy with a form of ZrAu₄.", "No lower state came from starting with parallel spins."]}, "run_times": {"relaxation_and_ground_state": ["Our DFT code, r²SCAN single point, 5 runs (20 atoms): from 23 s (100 k-points, light settings) to 1.7 min (100 k-points, spin-polarised, light settings) on 4 vCPUs, summing to 5.0 min.", "Our DFT code, r²SCAN relaxation (20 atoms, 120 k-points, 5 steps): 28 s on 16 vCPUs (AMD EPYC).", "Our DFT code, r²SCAN single point with band energies (20 atoms, 120 k-points, bands at 144 k-points): 1.7 min on 16 vCPUs (Intel Xeon).", "Our DFT code, r²SCAN single point with density of states (20 atoms, 50 k-points, 400-point k-mesh for the density of states): 44 s on 4 vCPUs (AMD EPYC 9R45).", "Our DFT code, r²SCAN+SOC single point with density of states (20 atoms, 50 k-points, 400-point k-mesh for the density of states): 94 s on 16 vCPUs (AMD EPYC).", "Together these used 82 vCPU-minutes."]}}